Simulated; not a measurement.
{"series": "Rh(CH2CHCH2)(CO)2* + O* → Rh(CH2CHCH)(CO)2* + OH* on Rh(211)", "what_changes": "the layer that covers the face", "about": "These values are gathered from the members' own records, and the series may have further members that aren't given here. A pair of members is compared in the methods that have both. The methods disagree on it if two put it in opposite orders, each by more than any stated margin, and it's otherwise too close to tell if one is within that margin. Signs are counted likewise. A percentage is null where the mean size is within the margin. Agreement between methods doesn't show that they're right.", "quantities": [{"quantity": "the top above the reactants, in eV", "methods_and_checks": ["Plane-wave PAW DFT. rev-vdW-DF2 made the structures and vibrations, from starts that learned potentials proposed, and r²SCAN+rVV10, optB88-vdW and RPBE are single points on those structures. optB88-vdW is close kin to rev-vdW-DF2, so their agreement shows little. RPBE has no dispersion, so it binds large fragments too weakly, to the slab and to each other. A star marks what is adsorbed. Energies are electronic, with no zero-point energy unless they say so. PET-MAD ran with D3 dispersion. A covered cell keeps its whole layer, and no barrier to getting through that is counted. Against 15 barriers of small molecules on Ru, Rh, Ir and NiAl, derived from measurements (three are those of functionals that match molecular beams, one of them RPBE), the mean absolute error was 0.41 eV (46% of the mean size) in rev-vdW-DF2, 0.50 (55%) in r²SCAN+rVV10, 0.35 (39%) in optB88-vdW and 0.16 (18%) in RPBE. On average rev-vdW-DF2 put the 7 from the gas 0.56 eV (77%) too low, the 5 splittings on the surface 0.29 eV (31%) too low and the 3 recombinations 0.28 eV (22%) too high. In rev-vdW-DF2, 29 differences between them of over 0.2 eV (0.87 on average) were 58% off, and 86% had the right sign. So rev-vdW-DF2 missed our pass mark (0.2 eV and 25%, with differences under 50% off and 85% right in sign). RPBE met it. Trends between faces are barely tested. No measured case had a halogen, a precursor or a large ligand, or was on Mo or a silicide. That check is of clean faces. Among spectators only two values were checked, water's binding among O on Ru and CO's barrier to burning among O on Rh (with 0.44 of a layer, against the measured 0.5), and the mean absolute error was 0.18 eV (20% of the mean size) in rev-vdW-DF2, 0.33 (37%) in r²SCAN+rVV10, 0.18 (21%) in optB88-vdW and 0.27 (30%) in RPBE. These are too few for a pass."], "members": [{"member": "none", "rev-vdW-DF2": 1.49, "r²SCAN+rVV10": 1.54, "optB88-vdW": 1.52, "RPBE": 1.57}, {"member": "O*, 8 in the cell, or 7.5 a nm²", "note": "Its own record lists doubts. ", "rev-vdW-DF2": 1.07, "r²SCAN+rVV10": 1.15, "optB88-vdW": 1.11, "RPBE": 1.03}], "agreement": {"margin": 0.05, "all methods but RPBE": {"on_each_member's_sign": {"agree": 2, "disagree": 0}, "on_each_pair's_order": {"agree": 1, "disagree": 0}}, "all methods": {"on_each_member's_sign": {"agree": 2, "disagree": 0}, "on_each_pair's_order": {"agree": 1, "disagree": 0}}, "r²SCAN+rVV10 against rev-vdW-DF2": {"on_each_member's_sign": {"agree": 2, "disagree": 0}, "on_each_pair's_order": {"agree": 1, "disagree": 0}, "mean_difference": 0.065, "mean_absolute_difference_as_percent_of_the_mean_size": 5.1, "mean_absolute_difference_in_changes_between_members_as_percent_of_their_mean_size": 7.1}, "optB88-vdW against rev-vdW-DF2": {"on_each_member's_sign": {"agree": 2, "disagree": 0}, "on_each_pair's_order": {"agree": 1, "disagree": 0}, "mean_difference": 0.035, "mean_absolute_difference_as_percent_of_the_mean_size": 2.7, "mean_absolute_difference_in_changes_between_members_as_percent_of_their_mean_size": 2.4}, "RPBE against rev-vdW-DF2": {"on_each_member's_sign": {"agree": 2, "disagree": 0}, "on_each_pair's_order": {"agree": 1, "disagree": 0}, "mean_difference": 0.02, "mean_absolute_difference_as_percent_of_the_mean_size": 4.7, "mean_absolute_difference_in_changes_between_members_as_percent_of_their_mean_size": 28.6}}}]}